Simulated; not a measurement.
{"formula": "MgNiP2O7", "space_group": "C2", "property": "lattice thermal conductivity", "of": {"temperature_K": 600}, "method": {"name": "the phonons' Boltzmann equation with three-phonon, four-phonon and isotope scattering but none by spins, and wave-like tunnelling between branches, on forces from r²SCAN+U", "program": "The DFT code, phono3py 4.13 and FourPhonon 1.3, with our own scripts for the force constants", "known_error": "In our tests near 300 K, some in PBEsol, crystals that were too anharmonic for this method or had imaginary modes came out at 0.3 to 4 times the measured value."}, "notes": ["The crystal is taken as perfectly ordered, and any mixing of its elements on one kind of site, as in a solid solution, would usually lower the conductivity, and greatly if their masses differ widely.", "The forces are those of the antiferromagnetic state that was calculated, at 0 K. Heat that the spins carry is left out, and so is their scattering of phonons. That scattering would lower the lattice's part, above all where the spins are disordered. In our test at 300 K, MnF₂, MnO and MnTe, and NiO and Fe₂O₃ with a U, came out at 0.7 to 1.4 times their measured conductivities, but Cr₂O₃ at 3.4 times.", "An element's sites are numbered in the order in which the structure lists them.", "Wavevectors q are in the reciprocal axes of the conventional cell.", "The remaining notes are on the crystal's structure and ground state.", "In our tests on oxides of divalent Mn or Ni, the gap in r²SCAN with a U was mostly too narrow, by up to 1.8 eV.", "r²SCAN+U can choose the wrong magnetic order, or give one to a crystal that really has none."], "caution": "Some of these results are doubtful; see the notes after them.", "structure": {"cell": {"a": 6.446, "b": 8.27, "c": 4.492, "beta": 103.3}, "sites": [["Mg", "2a", 0, 0, 0], ["Ni", "2a", 0, 0.3737, 0], ["P", "4c", 0.2197, 0.692, 0.407], ["O", "2b", 0, 0.7093, 0.5], ["O", "4c", 0.12, 0.1867, 0.2854], ["O", "4c", 0.2216, 0.5372, 0.2256], ["O", "4c", 0.2333, 0.8433, 0.2179]], "relaxed_in": "r²SCAN+U (U = 2.4 eV on Ni)", "starting_structure": "a calculated one from the Materials Project"}, "values": {"conductivity_W_per_m_K": null}, "ground_state": {"method": "r²SCAN+U", "program": "dft", "energy_above_hull_meV_per_atom": 7, "magnetic_order": "antiferromagnetic"}, "notes_on_the_results": {"notes": ["The conductivity isn't settled, since at 600 K the calculated widths of its phonons are on average 19.5% of their frequencies, counting none as over 100%, and we trust this perturbation theory only up to 8%. Without four-phonon scattering, whose calculated rates are unsure once they are so high, the mean width would be 10.0%. The fitted force constants give no imaginary phonon.", "The solution itself came to 1.50 W/(m K), as a mean over directions. That and the figures below may be far off, and count as no values. In our tests, crystals that were too anharmonic mostly came out at 0.4 to 0.9 times their measured conductivities, but CuI at 4 times. The force constants were fitted to the forces in 70 randomly displaced supercells, with Born charges found by perturbation theory with PBEsol+U, on the crystal as relaxed in that, with a U of 6.2 eV on Ni.", "By direction, the solution came to 1.59 W/(m K) along a, 1.36 along b and 1.54 along c.", "The heat capacity is 3.36 MJ/(m³ K). In displacements as large as classical thermal motion's, the cubic forces are 18% of the harmonic ones. The strongest bonds set that figure, which says little of a loosely held atom. Over all the modes, most of which carry little heat, the phonons' widths are on average 19.5% of their frequencies, and would be 10.0% without four-phonon scattering. Four-phonon collisions make 42% of the scattering of those that carry the heat.", "Half of the heat is carried by phonons below 195 cm⁻¹, and nine tenths below 576, in a spectrum that reaches 1229 and whose widest gap runs from 737 to 946. Half is carried by free paths of over 0.61 nm, in modes that hold 4.4% of the heat capacity. Half is carried by phonons that are faster than 2.6 km/s, and half by those that live longer than 0.26 ps. These medians follow whichever modes still carry the heat, so more scattering can raise them.", "By frequency, in steps of 100 cm⁻¹ from zero, the shares of the heat are 36, 15, 13, 13, 5, 10, 1, 1, 0 and 1%, with 4% above 1000. By branch, counted from the lowest at each wavevector, the first 6 carry 8, 18, 14, 3, 3 and 2%, and the other 27 together 51%.", "These are the 8 modes with the largest shares of the heat on this mesh of 770 wavevectors, each with its number of equivalent wavevectors, its frequency, speed and lifetime, and their joint share: branch 3 at q = (0, 0, 1/11), ×2, 55 cm⁻¹, 7.8 km/s, 3.5 ps, 5.9%; branch 2 at q = (0, 0, 1/11), ×2, 38 cm⁻¹, 5.3 km/s, 4.2 ps, 3.3%; branch 2 at q = (0, 1/5, 0), ×2, 43 cm⁻¹, 5.3 km/s, 3.1 ps, 3.0%; branch 3 at q = (1/7, 0, 0), ×2, 64 cm⁻¹, 8.1 km/s, 0.70 ps, 1.4%; branch 2 at q = (1/7, 0, −1/11), ×2, 41 cm⁻¹, 4.4 km/s, 2.4 ps, 1.4%; branch 1 at q = (0, 0, 1/11), ×2, 31 cm⁻¹, 4.4 km/s, 2.3 ps, 1.2%; branch 3 at q = (0, 1/5, 0), ×2, 61 cm⁻¹, 6.8 km/s, 0.68 ps, 1.1%; branch 2 at q = (1/7, 0, 0), ×2, 34 cm⁻¹, 4.3 km/s, 1.9 ps, 1.1%. The modes nearest Γ also stand for the longer waves that the mesh misses, so their shares, and those of the lowest frequencies, depend on the mesh. The four-phonon rates are sampled at random, so the lifetime and share of a mode that is scattered mostly that way can be far off.", "It would be 48% higher without four-phonon scattering, the same with one isotope of each element, and the same by relaxation times. Tunnelling between modes gives 64% of it, or 0.96 W/(m K), which is left out of the shares of the heat above. Our own correction for the longest sound waves, which phono3py's mesh samples poorly, gives 4% of the conductivity. In grains of 100 nm, whose walls scatter every phonon, it is 1.48 W/(m K), or 99% as much. That includes 0.96 W/(m K) of tunnelling, which was calculated again with the walls' scattering added to the modes' widths. Of the heat in those grains, tunnelling aside, half is carried below 210 cm⁻¹ and nine tenths below 578, and the lowest three branches carry 38%. With tunnelling, the conductivity within such a grain is 1.58 W/(m K) along a, 1.35 along b and 1.50 along c. Tunnelling isn't calculated again for the mean values without four-phonon scattering and with one isotope of each element, but is held at 0.96 W/(m K).", "By the fitted force constants, the lowest optical mode at Γ is 96 cm⁻¹, with 89% of its kinetic energy on O (60% on O1 and 17% on O3); and the lowest mode of the waves that double the cell, at q = (1/2, 1/2, 1/2), is 41 cm⁻¹, with 78% of its kinetic energy on O (47% on O1 and 17% on O3) and 12% on P. A mode can be low because its atoms are heavy, so these shares needn't show which atom is held most loosely.", "At 600 K its phonons are strongly damped. Heat then also shifts their frequencies, which is left out, and can change the value by a third or more.", "A separate calculation of its harmonic spectrum, by frozen waves, found no imaginary mode at its own wavevectors."]}, "run_times": {"this_property": ["Drawing of randomly displaced supercells: 3 s on 4 vCPUs (AMD EPYC).", "r²SCAN+U single point, 74 runs (spin-polarised): from 11 s (66 atoms, 4 k-points) to 51 s (110 atoms, 2×2×2 k-mesh) on 16 vCPUs, summing to 30 min.", "PBEsol+U single point (22 atoms, 45 k-points, spin-polarised): 16 s on 4 vCPUs (AMD EPYC).", "PBEsol+U single point (22 atoms, 192 k-points, spin-polarised): 23 s on 16 vCPUs (AMD EPYC).", "PBEsol+U relaxation (22 atoms, 45 k-points, spin-polarised, 7 steps): 17 s on 16 vCPUs (AMD EPYC).", "PBEsol+U single point with band energies, 2 runs (22 atoms, 192 k-points, spin-polarised): 22 s (bands at 28 k-points) and 40 s (bands at 90 k-points) on 16 vCPUs (AMD EPYC).", "PBEsol+U DFPT permittivity and Born charges with their ground state (22 atoms, 45 k-points, further k-points of its own for the field's response, spin-polarised): 60 s on 16 vCPUs (AMD EPYC).", "phono3py and FourPhonon, phonon Boltzmann transport with three-phonon scattering and randomly sampled four-phonon processes, after a fit of force constants to given forces (11 atoms, 770 three-phonon q-points): 6.9 min on 16 vCPUs (AMD EPYC).", "Together these used 11 vCPU-hours."]}}